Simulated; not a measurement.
{"step": "Al(CH3)2I* → Al(CH3)2* + I*", "face": "D0₂₃-ZrAl₃(110)", "about": "Part of a network of reactions for the thermal atomic layer deposition of ZrAl3 on itself. The slab was cut from the crystal at rev-vdW-DF2's lattice (a = 4.007, c = 17.296 Å), and is 8.6 Å thick, with its lowest 57% of atoms held and Al outermost. In rev-vdW-DF2 it had the lowest surface energy of 26 endings of 5 low-index faces that aren't polar, each in its smallest cell, at chemical potentials midway between those of the film's equilibria with its two neighbouring solids. In rev-vdW-DF2's tests of this slab with Cl, CO and an adatom, a finer k-mesh than the energies' moved an energy of adsorption by up to 0.03 eV (1.9%), a wider cell (where the site was the same) by 0.01 eV (0.7%), and more held layers by 0.05 eV (3.6%), where the percentages are of those energies' mean size. The film is taken to be this form of the crystal, though it may grow in another, or be amorphous.", "method": "Plane-wave PAW DFT in our DFT code. rev-vdW-DF2 made the structures and vibrations, from starts that learned potentials proposed, and r²SCAN+rVV10, optB88-vdW and RPBE are single points on those structures. optB88-vdW is close kin to rev-vdW-DF2, so their agreement shows little, and RPBE has no dispersion, so it binds large fragments too weakly. A star marks what is adsorbed. Each fragment is alone in its cell on a clean face, where a film that grows is crowded and rough. Energies are electronic, with no zero-point energy unless they say so. The slab is Al66Zr18, with its lowest 48 atoms held, in a cell of 1.47 nm² by 27.5 Å, with a dipole correction. Its k-mesh is 2×2 shifted for structures and 3×3 shifted for energies, which are extrapolated from a Gaussian smearing of 0.2 eV. Each energy had a search for lower electronic states. rev-vdW-DF2's also tested for a magnet, and the other methods have spin only where it found one. Wavenumbers are with the slab held still, so by the reduced mass the stretch of a bond to one of its atoms is too low, by up to about half where that atom is much the lighter. Reactants and products are each at their lowest found, and apart, from runs that aren't among those timed here. Free molecules and solids were relaxed in rev-vdW-DF2 too, in cells and meshes of their own, and each method has one cutoff for them and the slab. Atoms count as bonded within 1.22 times the sum of their covalent radii plus 0.1 Å, and hollows of different stacking aren't told apart.", "search": "The learned potential PET-MAD began 18 scans and 40 guesses with the bonds half made, and refined the lowest, which it also tried at 24 other places. Another learned potential climbed from 32 copies of the lowest tops. DFT tried 3 of the lowest paths, and a lower one may exist. Moves between sites and conformers are taken to be faster than the step. One calculator jumped between all these structures, which is the likely cause of any warning on its trajectory's energy.", "known_errors": ["Against 15 barriers of small molecules on Ru, Rh, Ir and NiAl, derived from measurements (three are those of functionals that match molecular beams, one of them RPBE), the mean absolute error was 0.41 eV (46% of the mean size) in rev-vdW-DF2, 0.50 (55%) in r²SCAN+rVV10, 0.35 (39%) in optB88-vdW and 0.16 (18%) in RPBE. On average rev-vdW-DF2 put the 7 from the gas 0.56 eV (77%) too low, the 5 splittings on the surface 0.29 eV (31%) too low and the 3 recombinations 0.28 eV (22%) too high. In rev-vdW-DF2, 29 differences between them of over 0.2 eV (0.87 on average) were 58% off, and 86% had the right sign. So rev-vdW-DF2 missed our pass mark (0.2 eV and 25%, with differences under 50% off and 85% right in sign). RPBE met it. Trends between faces are barely tested. No measured case had a halogen, a precursor or a large ligand, or was on Mo or a silicide.", "In all 26 whole reactions that were checked against tabulated enthalpies (of metal halides, carbonyls and RuO₄), all four methods put the way from the gaseous precursor to the film too far uphill, by a mean 1.6 to 1.9 eV a molecule (47% to 57% of the mean size). Their spread doesn't show this error, and how it's shared among the steps is unknown.", "A random 162 steps were searched again on PET-MAD alone, about three times as hard and from another seed. In rev-vdW-DF2 its top was over 0.1 eV lower (about 14% of a typical barrier) in 24, and that much higher in 11. Only 10 of the lower ones were converged saddles that lead to the products, and those were at most 0.5 eV lower.", "As a test of the program alone, VASP made r²SCAN+rVV10 single points on the same structures for 1099 steps of smaller fragments without spin. Its barriers differed from our DFT code's by a mean 0.004 eV (0.6% of their mean size), and by at most 0.03."], "outcome": "The top is a saddle that was converged on DFT's forces, with a negative curvature along its mode. DFT relaxations from its two sides gave the structures before and after it. Those could stop at 0.05 eV/Å, so either may be a shelf and no true minimum.", "top_above_the_reactants_eV": {"rev-vdW-DF2": 0.06, "r²SCAN+rVV10": 0.08, "optB88-vdW": 0.06, "RPBE": 0.05, "range": "0.03 eV, of values near zero (0.02 eV without RPBE)"}, "top_above_the_free_molecule_eV": {"rev-vdW-DF2": -1.43, "r²SCAN+rVV10": -1.53, "optB88-vdW": -1.37, "RPBE": -0.5, "range": "1.03 eV, 85% of their mean size (0.16 eV without RPBE)", "signs": "agree"}, "reaction_energy_eV": {"rev-vdW-DF2": -0.23, "r²SCAN+rVV10": -0.24, "optB88-vdW": -0.21, "RPBE": -0.34, "range": "0.13 eV, 51% of their mean size (0.03 eV without RPBE)", "signs": "agree"}, "rates": {"about": "By transition-state theory, at kT/h over the highest in free energy of the top and the two sides, with no tunnelling, diffusion or count of equivalent paths. Where two fragments meet, a constant is per site, and is to be multiplied by both coverages. The adsorbate's atoms vibrate harmonically on a rigid slab, with imaginary modes and those under 50 cm⁻¹ raised to that, which understates the entropy of what is loosely bound.", "°C": [200, 300, 400], "forward": {"rev-vdW-DF2_zero_point_change_to_the_top_eV": -0.01, "rev-vdW-DF2_prefactor_over_the_top_at_300_°C_per_s": "2.8e+12", "log10_rate_constant_per_s": {"rev-vdW-DF2": [11.9, 12.0, 12.1], "r²SCAN+rVV10": [11.7, 11.8, 11.9], "optB88-vdW": [11.9, 12.0, 12.1], "RPBE": [12.0, 12.1, 12.2], "range": [0.3, 0.3, 0.3], "range_without_RPBE": [0.2, 0.2, 0.2]}}, "backward": {"rev-vdW-DF2_zero_point_change_to_the_top_eV": 0.0, "rev-vdW-DF2_prefactor_over_the_top_at_300_°C_per_s": "7.7e+11", "log10_rate_constant_per_s": {"rev-vdW-DF2": [8.8, 9.4, 9.7], "r²SCAN+rVV10": [8.4, 9.0, 9.4], "optB88-vdW": [8.9, 9.4, 9.8], "RPBE": [7.7, 8.4, 8.9], "range": [1.2, 1.0, 0.9], "range_without_RPBE": [0.5, 0.4, 0.4]}}, "from_the_gas": {"about": "Of an ideal gas that is trapped at every collision, and then either leaves or takes this step, on 15 sites a nm².", "collisions_per_site_and_s_at_10_Pa": [6000.0, 5400.0, 5000.0], "log10_chance_per_collision": {"rev-vdW-DF2": [0.0, 0.0, 0.0], "r²SCAN+rVV10": [0.0, 0.0, 0.0], "optB88-vdW": [0.0, 0.0, 0.0], "RPBE": [-1.0, -1.8, -2.3], "range": [1.0, 1.8, 2.3], "range_without_RPBE": [0.0, 0.0, 0.0]}}}, "in_rev-vdW-DF2": {"apart": {"Al(CH3)2I*": "Al to 3 Al and 1 Zr; C to 1 Al; I to 1 Al", "Al(CH3)2*": "Al to 3 Al and 1 Zr; C to 1 Al", "I*": "I to 2 Al"}, "along_the_path": {"before": {"eV_against_the_top_on_the_structures_mesh": -0.05, "parting_Al1–I10_Å": 2.83, "bonded": "Al to 3 Al and 1 Zr; C to 1 Al; I to 1 Al"}, "top": {"eV_against_the_top_on_the_structures_mesh": 0.0, "parting_Al1–I10_Å": 3.36, "bonded": "Al to 3 Al and 1 Zr; C to 1 Al; I to 2 Al"}, "after": {"eV_against_the_top_on_the_structures_mesh": -0.01, "parting_Al1–I10_Å": 3.73, "bonded": "Al to 3 Al and 1 Zr; C to 1 Al; I to 2 Al"}}, "at_the_top": {"bonds_to_the_slab_Å": {"Al1–Al(s)": [2.67, 2.94, 3.06], "Al1–Zr(s)": [2.82], "C2–Al(s)": [2.14], "I10–Al(s)": [2.79, 3.11]}, "own_bonds_Å": {"Al1–C2": 2.3, "Al1–C6": 1.98}, "bader_charge_e": -1.12, "bader_charges_e": {"Al1": 1.08, "C2": -0.9, "C6": -0.71, "I10": -0.67}, "work_function_eV": {"clean": 4.21, "with_it": 4.32}, "d_band_centre_of_the_bonded_atoms_when_clean_eV": 1.24, "largest_move_of_a_slab_atom_Å": 0.23, "wavenumbers_cm-1": "22i 29 69 85 94 122 122 143 154 187 212 271 380 532 599 624 634 670 1173 1189 1378 1382 1391 1399 2901 2918 2955 2989 2999 3015", "structure_Å": "Al1 0.00 0.00 1.29; C2 0.42 -2.13 2.04; H3 0.91 -3.12 1.97; H4 -0.54 -2.29 2.54; H5 1.09 -1.57 2.72; C6 -0.63 0.65 3.05; H7 -1.68 0.35 3.20; H8 -0.04 0.24 3.89; H9 -0.59 1.75 3.10; I10 3.10 0.80 2.31; Zr(s) -0.13 0.43 -1.49; Al(s) -2.63 0.87 -0.01; Al(s) 2.49 -0.10 -0.26; Al(s) 0.45 -2.24 -0.10; Al(s) 4.45 1.91 -0.26"}}, "notes": ["No barrier was sought between the gas and its adsorbed state."], "run_times": ["a search for a fragment's poses with the learned potential PET-MAD (94 atoms): 544 s on 16 vCPUs (AMD EPYC).", "a search for a step's saddles with the learned potential PET-MAD (94 atoms): 1,064 s on 16 vCPUs (AMD EPYC).", "rev-vdW-DF2 search for a saddle and its ends in our DFT code, with the learned potential PET-MAD choosing the steps (94 atoms): 582 s on 16 vCPUs (Intel Xeon).", "rev-vdW-DF2 relaxation of a slab in our DFT code (84 atoms): 34 s on 16 vCPUs (Intel Xeon).", "rev-vdW-DF2 single point on a slab in our DFT code, with a search for lower electronic states, 3 runs (84 to 94 atoms): 20 to 343 s each on 16 vCPUs (AMD EPYC).", "r²SCAN+rVV10 single point on a slab in our DFT code, with a search for lower electronic states, 2 runs (84 to 94 atoms): 112 to 133 s each on 16 vCPUs (AMD EPYC).", "optB88-vdW single point on a slab in our DFT code, with a search for lower electronic states, 2 runs (84 to 94 atoms): 48 to 71 s each on 16 vCPUs (AMD EPYC, Intel Xeon).", "RPBE single point on a slab in our DFT code, with a search for lower electronic states, 2 runs (84 to 94 atoms): 30 to 52 s each on 16 vCPUs (AMD EPYC).", "searches for saddles and their ends with a learned potential, and not DFT (94 atoms): 16 s on one shared H100.", "rev-vdW-DF2 force constants of an adsorbate by finite differences in our DFT code, 2 runs (94 atoms): 514 to 541 s each on 16 vCPUs (AMD EPYC)."]}